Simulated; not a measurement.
{"material": "A free film of monoclinic (P2₁/c) Hf0.5Zr0.5O2 with (010) faces, 6 layers of cations thick, at its crystal's own lattice, with 3 × (H2O taken up) on each face of the cell", "series": ["A free film of Hf0.5Zr0.5O2 with faces that come from the fluorite cube's {100}, 6 layers of cations thick, at its crystal's own lattice, with 3 × (H2O taken up) on each face of the cell. What changes is the phase and its face.", "A free film of monoclinic (P2₁/c) Hf0.5Zr0.5O2 with (010) faces, 6 layers of cations thick, at its crystal's own lattice, with both faces ended alike. What changes is the ending.", "A free film of a compound in the phase monoclinic (P2₁/c) with (010) faces, 6 layers of cations thick, at its crystal's own lattice, with 3 × (H2O taken up) on each face of the cell. What changes is the compound.", "A free film of monoclinic (P2₁/c) Hf0.5Zr0.5O2 with (010) faces, 6 layers of cations thick, at its crystal's own lattice, with n × (H2O taken up) on each face of the cell. What changes is the number n."], "method": "Plane-wave PAW DFT in VASP 6.6.1, with static nuclei and a 600 eV cutoff, on a neutral periodic film of Zr6Hf6O30H12 with 14 Å of vacuum and a dipole correction. It was cut from the crystal's r²SCAN+rVV10 structure (indexed on a cell of 5.107, 5.209 and 5.268 Å at 90.0°, 99.2° and 90.0°), with a face of 5.107 × 5.268 Å at 80.8°. Hf and Zr fill alternate planes, which cross the film. Energies are on a 2×2 k-mesh that is shifted off Γ. Levels are on a 2×2 one with Γ, which can miss a band's edge, and so are HSE06's energies, as differences from r²SCAN+rVV10's. One-shot HSE06 is HSE06's energy and levels on r²SCAN+rVV10's orbitals, without self-consistency. There is no vibrational energy, substrate or electrode. The learned potential PET-MAD, with an electrostatic term of ours, relaxed 1266 arrangements of a face on 1 cut of the crystal, with the inside held, and then 48 whole films. With its steps, r²SCAN+rVV10 relaxed 3 structures, and this is the lowest that keeps the phase. The others ended +0.00 and +0.04 eV from it. No larger cell was searched, and no other phase unless the film fell into it. Every atom was free, with no symmetry. The other functionals' values are single points on that structure and on its crystal's. By our own marks, a film keeps its phase if at most a twentieth of its middle layers' bonds break, as few are new, and as vectors they lie within 0.42 Å of the crystal's on average. A bond that moves by over 1.2 Å counts as broken.", "known_errors": ["r²SCAN+rVV10's adsorption energies of water, with no vibrations, against 10 heats measured on oxides' powders: 39% off on average (our mark is 25%), and 10 are too large in size; the changes between them are 59% off (mark 50%), and 26 of 33 go the right way. This missed our marks.", "r²SCAN+rVV10's adsorption energies of water and ammonia, with no vibrations, against 6 from thermal desorption off single faces of TiO2 and MgO: 24% off on average (our mark is 25%), and 5 are too large in size; the changes between them are 40% off (mark 50%), and 6 of 6 go the right way. This met our marks.", "r²SCAN+rVV10's surface energies with water, against 7 measured on powders: 62% off on average (our mark is 25%), and 0 are too large in size; the changes between them are 92% off (mark 50%), and 13 of 17 go the right way. This missed our marks.", "The crystals' ionisation energies in HSE06, one-shot or self-consistent, against 9 from photoemission on oxides and GaN: 7% off on average (our mark is 10%), and 3 are too large in size; the changes between them are 71% off (mark 50%), and 24 of 27 go the right way. This missed our marks.", "A search with twice the effort, from another seed, found a lower form, by over 0.02 J/m², in 3 of 34 films with an ending or moved ions that keep their phase. The largest gain was 0.09 J/m², or 8% of their mean surface energy.", "The records give the forms so found, but a film with no such start may have missed as much.", "With hydrogen on the faces, the levels depend on which of several nearly tied arrangements is lowest. In 33 of our first 94 watered films with several forms, those within 0.1 eV of each other differed by over 0.5 eV in the vacuum's step, and by up to 1.9 eV, or 30% of an ionisation energy.", "In PBEsol, Quantum ESPRESSO's energies for each area differ from VASP's by 1.1% on average, in 82 of our bare films.", "On average over the 306 of our bare Hf0.5Zr0.5O2 films that had both, one-shot HSE06 differs from self-consistent HSE06 by 0.2% in the energy for each area, +0.05 eV (+0.6%) in the ionisation energy and +0.13 eV (+2.4%) in the gap."], "doubts": ["Some of these results are doubtful; see the notes after them."], "thickness_at_the_crystal's_density_nm": 1.56, "r²SCAN+rVV10_phase": "Of the 42 bonds that its middle has as cut, it has broken 0, and it has made 0 new. As vectors they lie 0.01 Å from the crystal's. The coordination there is 6.8. So it keeps its phase.", "energies": {"about": "The film's energy over that of its crystal and the gases, for the area of its two faces, so it's their mean. The cell takes up 6 H2O, as free molecules at 0 K.", "surface_energy_J_per_m2": {"r²SCAN+rVV10": -0.598, "r²SCAN": -0.575, "PBEsol": -0.621, "LDA": -1.095, "one-shot HSE06": -0.394, "HSE06": -0.402}, "the_compound's_usual_phase": "monoclinic (P2₁/c)", "the_film's_energy_over_that_phase's_crystal_and_the_gases_meV_per_cation": {"r²SCAN+rVV10": -165.3, "r²SCAN": -158.8, "PBEsol": -171.7, "LDA": -302.6, "one-shot HSE06": -108.8, "HSE06": -111.0}, "coverage": "11.29 × (H2O taken up) per nm²", "energy_of_the_change_from_the_bare_film_eV": {"for": "each (H2O taken up)", "r²SCAN+rVV10": -1.263, "r²SCAN": -1.127, "PBEsol": -1.115, "LDA": -1.516, "one-shot HSE06": -0.967, "HSE06": -0.971, "methods_agree_on_the_sign": "yes"}}, "r²SCAN+rVV10_stress": {"about": "The film's stress beyond its crystal's, as the mean of its two faces. It's positive where a face would shrink, and x is along the cell's first axis.", "surface_stress_N_per_m": {"xx": -1.12, "yy": -1.2, "xy": -0.62}}, "levels_eV": {"the_top's_vacuum_over_the_bottom's": {"r²SCAN+rVV10": -0.07, "r²SCAN": -0.07, "PBEsol": -0.06, "LDA": -0.08, "HSE06": -0.09}, "about_the_edges": "Against the vacuum beside each face. The film's own edges are its last filled and first empty levels, wherever in the film they lie. The crystal's edges are those of the bulk, placed by the mean potential at the middle layers' cations, so they leave out surface states and confinement.", "the_film's_own_edges": {"r²SCAN+rVV10": {"top": {"ionisation_energy": 5.79, "electron_affinity": 1.37}, "bottom": {"ionisation_energy": 5.86, "electron_affinity": 1.44}, "gap": 4.42}, "one-shot HSE06": {"top": {"ionisation_energy": 6.54, "electron_affinity": 0.92}, "bottom": {"ionisation_energy": 6.61, "electron_affinity": 0.99}, "gap": 5.61}, "HSE06": {"top": {"ionisation_energy": 6.54, "electron_affinity": 1.02}, "bottom": {"ionisation_energy": 6.63, "electron_affinity": 1.11}, "gap": 5.52}}, "the_crystal's_edges": {"r²SCAN+rVV10": {"top": {"ionisation_energy": 5.72, "electron_affinity": 1.45}, "bottom": {"ionisation_energy": 5.79, "electron_affinity": 1.52}, "gap": 4.27}, "one-shot HSE06": {"top": {"ionisation_energy": 6.45, "electron_affinity": 1.0}, "bottom": {"ionisation_energy": 6.52, "electron_affinity": 1.07}, "gap": 5.45}, "HSE06": {"top": {"ionisation_energy": 6.46, "electron_affinity": 1.11}, "bottom": {"ionisation_energy": 6.54, "electron_affinity": 1.19}, "gap": 5.35}}, "change_in_the_crystal's_ionisation_energy_from_the_bare_film_as_the_faces'_mean": {"r²SCAN+rVV10": -2.41, "one-shot HSE06": -2.41, "HSE06": -2.41, "methods_agree_on_the_sign": "yes"}}, "r²SCAN+rVV10_structure": {"about": "Coordinations are Hoppe's effective ones, with their weighted bond lengths. An anion's charge is Bader's, with its hydrogens'. A face's anions are those down to 1.2 Å under its outer layer of cations.", "space_group_within_0.05_A": "P1", "its_cut_leaves_two_like_faces": true, "the_crystal": {"coordination": 6.7, "bond_A": 2.134, "bader_charge_e": 2.66, "anions": ["4 O on 3 cations at 2.09 Å, -1.31 e", "4 O on 4 cations at 2.20 Å, -1.36 e"]}, "layers_of_cations_from_the_top": {"coordination": [6.8, 6.8, 6.8, 6.8, 6.8, 6.8], "bond_A": [2.128, 2.136, 2.135, 2.135, 2.136, 2.129], "bader_charge_e": [2.69, 2.66, 2.66, 2.66, 2.66, 2.68]}, "spacings_between_them_A": [2.61, 2.606, 2.604, 2.606, 2.611], "their_changes_from_the_crystal's_percent": [0.2, 0.1, 0.0, 0.1, 0.3], "each_face's_anions_and_any_foreign_ones_inside": {"top": ["1 O on 3 cations at 2.10 Å, -1.31 e", "1 OH on 1 cation at 2.05 Å, -0.67 e", "3 OH on 2 cations at 2.14 Å, -0.67 e", "1 OH2 on 0 cations, -0.01 e"], "bottom": ["1 O on 3 cations at 2.10 Å, -1.31 e", "1 OH on 1 cation at 2.07 Å, -0.68 e", "3 OH on 2 cations at 2.14 Å, -0.67 e", "1 OH2 on 0 cations, -0.01 e"]}, "cell_A": [[5.107, 0.0, 0.0], [0.842, 5.201, 0.0], [0.0, 0.0, 35.4]], "fractional_positions": {"H": "0.2856 0.2622 0.8022; 0.2374 0.4580 0.7686; 0.6004 0.4764 0.7422; 0.4965 0.0848 0.7421; 0.9028 0.7395 0.7355; 0.1058 0.3156 0.7201; 0.1002 0.8200 0.2786; 0.9046 0.2466 0.2624; 0.6112 0.9762 0.2576; 0.4977 0.5919 0.2574; 0.2423 0.9571 0.2301; 0.2893 0.7514 0.1978", "O": "0.3716 0.3267 0.7809; 0.0851 0.6505 0.7346; 0.5707 0.9752 0.7212; 0.5743 0.4883 0.7153; 0.0723 0.1608 0.7069; 0.9352 0.8348 0.6609; 0.4484 0.5219 0.6482; 0.4496 0.0144 0.6455; 0.9263 0.3374 0.6320; 0.0765 0.6685 0.5865; 0.5587 0.9814 0.5748; 0.5570 0.4861 0.5721; 0.0830 0.1664 0.5587; 0.9327 0.8368 0.5130; 0.4518 0.5233 0.5011; 0.4527 0.0190 0.4985; 0.9274 0.3391 0.4854; 0.0776 0.6685 0.4397; 0.5575 0.9821 0.4274; 0.5576 0.4859 0.4248; 0.0811 0.1664 0.4119; 0.9302 0.8359 0.3666; 0.4483 0.5194 0.3541; 0.4480 0.0185 0.3512; 0.9311 0.3382 0.3376; 0.0666 0.6666 0.2921; 0.5784 0.9894 0.2843; 0.5716 0.4820 0.2783; 0.0858 0.1546 0.2633; 0.3768 0.8240 0.2182", "Hf": "0.2889 0.7918 0.6914; 0.7290 0.7093 0.6163; 0.2826 0.7939 0.5425; 0.7275 0.7112 0.4689; 0.2808 0.7943 0.3956; 0.7185 0.7074 0.3234", "Zr": "0.7198 0.2056 0.6760; 0.2802 0.2939 0.6037; 0.7284 0.2112 0.5303; 0.2816 0.2940 0.4567; 0.7293 0.2100 0.3829; 0.2870 0.2938 0.3075"}}, "notes_on_the_results": {"doubts": ["Some of its molecules are on no cation, and can turn at little cost, so its levels and the vacuum's step are those of just one of many nearly tied arrangements."]}, "run_times": ["a crystal's r²SCAN+rVV10 relaxation in VASP, with steps from PET-MAD (12 atoms): 255 s on 16 vCPUs (AMD EPYC).", "a search of the faces with the learned potential PET-MAD, 5 runs (36 to 54 atoms): 128 to 602 s each on 16 vCPUs (AMD EPYC, Intel Xeon).", "a film's r²SCAN+rVV10 relaxation in VASP, with steps from PET-MAD, 6 runs (36 to 54 atoms): 516 to 2,248 s each on 16 vCPUs (AMD EPYC, Intel Xeon).", "relaxations with the learned potential PET-MAD, 3 runs (36 to 54 atoms): 21 to 45 s each on 8 vCPUs (AMD EPYC, Intel Xeon).", "a film's single points in VASP, in r²SCAN+rVV10, r²SCAN, PBEsol and the LDA, with Bader's charges by critic2, 2 runs (36 to 54 atoms): 613 to 663 s each on 16 vCPUs (Intel Xeon).", "a film's one-shot HSE06 single point in VASP, after one in r²SCAN+rVV10, 2 runs (36 to 54 atoms): 365 to 499 s each on 16 vCPUs (AMD EPYC).", "a film's HSE06 single point in VASP, after one in r²SCAN+rVV10, 2 runs (36 to 54 atoms): 1,974 to 3,625 s each on 32 vCPUs (AMD EPYC).", "a crystal's single points in VASP, in r²SCAN+rVV10, r²SCAN, PBEsol and the LDA, with Bader's charges by critic2 (12 atoms): 145 s on 8 vCPUs (Intel Xeon).", "a crystal's one-shot HSE06 single point in VASP, after one in r²SCAN+rVV10, 2 runs (12 atoms): 94 to 210 s each on 8 vCPUs (AMD EPYC, Intel Xeon).", "a crystal's HSE06 single point in VASP, after one in r²SCAN+rVV10 (12 atoms): 1,157 s on 16 vCPUs (AMD EPYC).", "a crystal's single points in VASP, in r²SCAN+rVV10, r²SCAN, PBEsol and the LDA, with Bader's charges by critic2 (12 atoms): 322 s on 16 vCPUs (AMD EPYC).", "a crystal's HSE06 single point in VASP, after one in r²SCAN+rVV10 (12 atoms): 929 s on 32 vCPUs (AMD EPYC).", "a molecule's r²SCAN+rVV10 relaxation in VASP, and its single points in the other functionals (3 atoms): 457 s on 16 vCPUs (AMD EPYC)."]}